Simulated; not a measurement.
{"formula": "LaMgAuAl2", "space_group": "Imm2", "property": "optical response and colour of a metal", "method": {"name": "r²SCAN", "program": "dft", "known_error": "In our tests on 21 metals, its reflectance near 633 nm missed the measured one by 4 percentage points in the median, but by 19 to 28 in copper, TiN and AuAl₂, and in an earlier test by 38 in VN."}, "notes": ["The spectrum is that of independent particles, without local fields or spin–orbit coupling. The free electrons' damping isn't calculated, but taken as 0.1 eV. The transitions between bands are smeared by 0.1 eV, and their lifetimes, which would smooth peaks and dips, are left out.", "A reflectance is a flat surface's at normal incidence, and the colour is that of its mirror reflection in daylight. They and ε are means over polarisations. The film is free-standing and has that mean ε, and the sunlight is AM1.5G. The sphere is far smaller than the wavelength, and a value for a range is a mean over photon energy.", "r²SCAN puts the filled d bands of Au too high, so any transitions from them begin too low, in a true metal by some tenths of an eV. r²SCAN misplaces the f levels of La, so the transitions from or to them are unreliable.", "The lowest plasmon is taken as the first energy at which ε₁ rises through zero with an ε₂ under 2, or under 5 if that zero is sharp. The strongest peak of energy loss can lie far higher. Over 8 eV ε₁ often grazes zero, so the plasmon can be many eV wide, and another zero could have counted. Its energy hasn't been tested against measurement."], "structure": {"cell": {"a": 4.403, "b": 4.453, "c": 11.286}, "sites": [["La", "2a", 0, 0, 0], ["Mg", "2b", 0, 0.5, 0.2544], ["Au", "2a", 0, 0, 0.6252], ["Al", "2a", 0, 0, 0.4023], ["Al", "2b", 0, 0.5, 0.7538]], "relaxed_in": "r²SCAN", "starting_structure": "a calculated one from the Alexandria database"}, "values": {"unscreened_plasma_energy_of_free_electrons_eV": 4.39, "least_unscreened_plasma_energy_over_polarisations_eV": 4.22, "polarisation_of_plasmon_and_onset": "none, as they are those of the mean ε", "lowest_plasmon_eV": 12.01, "interband_onset_eV": null, "reflectance_percent": {"450 nm": 56, "550 nm": 59, "633 nm": 60, "650 nm": 60}, "permittivity_at_633_nm": {"ε1": -5.5, "ε2": 22}, "interband_ε2": {"0.5 eV": 46, "0.75 eV": 41, "1 eV": 29, "1.25 eV": 23, "1.5 eV": 27, "2 eV": 20, "3 eV": 12, "5 eV": 7.6}, "plasmonic_quality_−ε1/ε2_at_633_nm": 0.26, "colour_CIELAB": {"L*": 81, "a*": 0, "b*": 3, "C*": 3}, "sunlight_absorbed_by_an_opaque_piece_percent": 40, "daylight_through_a_10_nm_film_percent": 24, "width_of_hyperbolic_range_eV": 0.0, "absorption_of_a_small_sphere_in_water_um2_per_um3": {"400 to 700 nm": 17, "700 to 1350 nm": 5.2}, "mean_interband_ε2_from_800_to_2500_nm": 32}, "ground_state": {"method": "r²SCAN", "program": "dft", "energy_above_hull_meV_per_atom": 26, "magnetic_order": "none"}, "notes_on_the_results": {"notes": ["The free electrons' plasma energy is 4.39 eV (4.5 along a, 4.5 along b and 4.2 along c). The mean ε₁ first rises through zero at 1.24 eV, but with an ε₂ of 24 that is too damped to count as a plasmon. The lowest zero that is sharp, or has little loss, is the plasmon at 12.01 eV.", "Up to 8 eV, the mean ε₂ of the transitions between bands has a local peak of 47 at 0.5 eV. It is already over 1 at 0.3 eV, the lowest energy that is looked at, so no onset is given. A clear window, in which it stays under 1 just above the plasmon, is looked for only where the plasmon lies under 5 eV.", "At 633 nm, depending on the polarisation, it reflects 64% along a, 59% along b and 57% along c, a contrast of 8 points by the unrounded values.", "The absorption of a small sphere of it in water has no strong, clear peak between 0.5 and 5 eV, but rises to 69 μm² per μm³ by 5 eV. The sphere's plasmon needs ε₁ near −3.5 and a small ε₂.", "From 1.02 eV to 1.37 eV, ε₁ is negative for one polarisation and positive for another, and that is the widest of several such stretches. But to count as hyperbolic it has to be larger in size than ε₂ in both, and no such range is 0.05 eV wide. Within that stretch it comes nearest at 1.22 eV, where ε is 5.7 + 26i along a, −5.3 + 23i along b and −2.5 + 23i along c."]}, "run_times": {"this_property": ["r²SCAN single point with independent-particle optics (5 atoms, 576 k-points, 68 bands, k·p interpolation between the k-points): 81 s on 4 vCPUs (Intel Xeon)."]}}